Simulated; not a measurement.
{"formula": "V5SiC2", "space_group": "I4/mcm", "property": "dilute substitutional solute", "of": {"solute": "O", "on_the_site_of": "C"}, "method": {"name": "r²SCAN supercell, relaxed in a fixed cell and corrected for its strain", "program": "dft", "known_error": "In pure non-magnetic metals, plain r²SCAN missed 22 measured heats of solution by 0.13 eV on average and up to 0.5, 32 changes of volume by 0.6 Å³ and up to 3.8, with transition metals' the worst, and 18 bindings with a vacancy by 0.07 eV and up to 0.2, and all three heats at saturation were 0.3 to 0.7 eV too high; no compound was checked."}, "notes": ["One atom of O took the place of one of C in a supercell of 80 atoms that repeats every 10.4 Å, and the atoms were relaxed in the fixed cell."], "values": {"replaces": "C", "heat_of_solution_from_its_element_eV": -2.63, "chemical_potential_of_the_replaced_atom_for_that_heat_from_its_element_eV": -1.24, "heat_of_solution_at_saturation_eV": 1.69, "change_of_volume_Å3_per_solute_atom": 0.3}, "structure": {"cell": {"a": 5.7, "c": 10.436}, "sites": [["V", "4c", 0, 0, 0], ["V", "16l", 0.1565, 0.6565, 0.1333], ["Si", "4a", 0, 0, 0.25], ["C", "8h", 0.3537, 0.8537, 0]], "relaxed_in": "r²SCAN", "starting_structure": "a calculated one from the Open Quantum Materials Database"}, "ground_state": {"method": "r²SCAN", "program": "dft", "energy_above_hull_meV_per_atom": 16, "magnetic_order": "none"}, "notes_on_the_results": {"notes": ["Its heat of solution on C is −2.63 eV, counted from O₂ molecules, so dissolving it gives off heat. That is for the growth of the host that favours the solute most, with a chemical potential, counted from the element at 0 K, of −1.24 eV for C, in equilibrium with solid V₃SiC (structure by analogy), solid V₂C (structure by analogy) and solid V₁₀Si₆C (structure by analogy). At saturation the heat on C is 1.69 eV, with chemical potentials, counted from the elements at 0 K, of −4.32 eV for O and −1.24 eV for C, in equilibrium with solid V₃SiC (structure by analogy), solid V₂C (structure by analogy), solid V₅O₆ from our own calculations and solid V₁₀Si₆C (structure by analogy). That heat depends on how stable solid V₃SiC, solid V₂C, solid V₅O₆ and solid V₁₀Si₆C really are, for which only a predicted structure was used. The higher the heat at saturation, the less dissolves there. The other elements' sites weren't calculated, and may be cheaper.", "Relaxing moves the nearest atoms: 8 V by 0.04 Å outwards on average; 1 C by under 0.01 Å. The O ends 0.13 Å off the site, and as nearest neighbours has 8 V at 2.09 to 2.32 Å and 1 C at 2.49 Å. By the cell's stress and the host's bulk modulus, each atom of O would swell the crystal by 0.3 Å³, or 3% of a mean atom's volume. This state has no moments, and no run started with one on the solute.", "No site between the atoms was calculated. The cell was relaxed again after the O had been pushed 0.3 Å off its place, so that no symmetry could hold it. That gained no more than 0.02 eV. A lower form may still have been missed. Zero-point motion and the entropy of vibrations are left out."]}, "run_times": {"this_property": ["Choice of a supercell: 2 s on 16 vCPUs (AMD EPYC).", "r²SCAN single point, 4 runs: from 2.6 min (16 atoms, 960 k-points) to 6.7 min (80 atoms, 3×3×3 k-mesh, spin-polarised) on 4 vCPUs, summing to 16 min.", "r²SCAN single point (80 atoms, 192 k-points): 4.3 min on 16 vCPUs (Intel Xeon).", "r²SCAN relaxation in a fixed cell, 3 runs (80 atoms, 3×3×3 k-mesh): from 58 s (5 steps) to 1.9 min (4 steps) on 16 vCPUs, summing to 4.6 min.", "Together these used 3.5 vCPU-hours.", "Its runs, timed or not, include those on the perfect crystal, but not any shared ones behind its elements' energies and its competing phases."]}}